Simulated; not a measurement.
{"material": "amorphous Si₇₇H₂₃ at 2.113 g/cm³", "nominal_atomic_percent": {"H": 23.0, "Si": 77.0}, "how_its_cells_were_made": "Learned potentials (NEPs) cooled 6 melts of about 122 atoms (starting temperature 2000 to 2300 K) at 4.8 to 300 K/ps, at the stated density. Of several coolings of each, the amorphous one of lowest energy was annealed by the learned potential PET-MAD. The amorphous ones were 5 from NEP89 and 1 from the NEP fitted to PBEsol. VASP, in r²SCAN+rVV10 without spin, then relaxed each glass's atoms at 0 K. Springs hindered gas molecules from forming while it was hot. The density is an input. So fast a quench leaves far more dangling bonds than a real film has, and the composition may really crystallise or unmix.", "cells": 6, "density": {"method": "It's an input.", "g_per_cm3": 2.11}, "pressure": {"method": "The static pressure at that density, in r²SCAN+rVV10 by our DFT code.", "known_error": "It was within 1.5 GPa of VASP's in 19 films. It depends on the quench, and isn't a prediction of a deposited film's stress.", "gpa": 1.9}, "thermal_conductivity": {"method": "Calculated by the harmonic theory of Allen and Feldman, in r²SCAN+rVV10 without spin, by our plane-wave PAW DFT code. That relaxed each cell's atoms again at its volume, to 0.003 eV/Å, and found its force constants by perturbation theory, at 500 eV and the k-point (¼, ¼, ¼). They were interpolated to 4×4×4 wavevectors, with the long-ranged forces of the Born charges. Those forces are left out in cells 1, 2, 3, 5 and 6, where the filled and empty levels at that k-point, which may be a defect's, lie within 0.5 eV, and the levels there are smeared by 0.05 eV. A mode's diffusivity sums its couplings to the others by the heat flux, and we gave that sum's delta function a Gaussian's standard deviation of 1.1 meV, which is four spacings of the lower half of the modes. The modes have Bose–Einstein statistics, and the structure is frozen at every temperature. Anharmonicity, the long free paths of sound waves, any electrons' heat and a film's interfaces are left out.", "known_error": "It failed its check, and can read far too low. For 17 films of silicon nitride, silicon and carbon at room temperature, it gave a median 0.7 of the measured value, and 0.4 to 1.0 for eight in ten. It told them apart no better than one constant does. Hydrogenated silicon came out at a third of the measured value, and a bulk diamond-like carbon at under a tenth. Three carbon films read 0.8 to 1.5 at room temperature, and 0.4 to 0.9 at 100 K.", "numerical_tests": "In tests on ten networks' cells, more k-points moved the value at 300 K by 1% or less, and the Born charges' forces by up to 3%. Twice the atoms raised silicon's by 11%. VASP's force constants, with our own sum, agreed within about 1% in one cell.", "cautions": ["Some of these results are doubtful; see the notes after them."], "at_300_k_w_per_m_k": 0.58, "its_standard_error_over_the_cells": 0.01, "by_cell_at_300_k_w_per_m_k": {"1": 0.584, "2": 0.597, "3": 0.532, "4": 0.614, "5": 0.576, "6": 0.577}, "thermal_diffusivity_at_300_k_mm2_per_s": 0.343, "by_temperature_w_per_m_k": {"100 K": 0.358, "150 K": 0.46, "200 K": 0.52, "250 K": 0.557, "300 K": 0.58, "400 K": 0.606, "500 K": 0.62, "600 K": 0.628}, "notes_on_the_results": {"cautions": ["In cells 1, 2, 4, 5 and 6, halving or doubling the Gaussian changes the value at 100 K by 11 to 15%."]}}, "minimum_thermal_conductivity": {"method": "Cahill and Pohl's formula, for comparison, with the speeds of sound from Voigt's averages of VASP's r²SCAN+rVV10 elastic constants. For those a learned potential proposed how the ions follow a strain.", "known_error": "For 17 films, the value at 300 K was a median 0.75 of the measured one, and 0.55 to 1.5 for eight in ten. It told them apart no better than one constant does.", "longitudinal_and_transverse_speeds_km_per_s": [6.95, 4.0], "at_300_k_w_per_m_k": 1.0, "at_high_temperature_w_per_m_k": 1.2}, "thermodynamics": {"method": "Our harmonic sums over the same r²SCAN+rVV10 modes of our DFT code, at constant volume.", "known_error": "They weren't checked against measurements. They leave out anharmonicity, expansion, the glass transition and the configurational entropy.", "heat_capacity_j_per_g_k": {"100 K": 0.31, "150 K": 0.483, "200 K": 0.623, "250 K": 0.727, "300 K": 0.801, "400 K": 0.896, "500 K": 0.952, "600 K": 0.99}, "vibrational_entropy_at_300_k_j_per_k_and_mole_of_atoms": 17.4, "zero_point_energy_mev_per_atom": 92.8}, "vibrations": {"method": "Our sums over the same harmonic r²SCAN+rVV10 modes and Allen–Feldman diffusivities of our DFT code, with the cells pooled. A participation ratio is 1 where all atoms share a mode's energy equally.", "known_error": "They weren't checked against measurements. In four cells of various glasses, VASP's wavenumbers agreed within about 5 cm⁻¹ (root mean square). So small a cell describes the lowest band poorly, and overstates a localised mode's participation ratio.", "columns": ["per cent of the modes", "their mean diffusivity in mm²/s", "per cent of the conductivity at 300 K", "their mean participation ratio at Γ", "per cent of the infrared intensity at Γ, by the Born charges of cell 4"], "by_wavenumber_per_cm": {"0 to 100": [4.8, 1.126, 22.3, 0.41, 0.1], "100 to 200": [22.8, 0.483, 43.9, 0.45, 1.3], "200 to 300": [8.6, 0.415, 13.2, 0.34, 1.4], "300 to 400": [12.7, 0.268, 11.3, 0.36, 1.3], "400 to 500": [20.7, 0.125, 7.4, 0.32, 2.3], "500 to 600": [11.8, 0.045, 1.3, 0.14, 8.7], "600 to 700": [7.3, 0.032, 0.5, 0.05, 26.4], "700 to 800": [2.3, 0.013, 0.1, 0.03, 6.7], "800 to 900": [0.8, 0.001, 0.0, 0.02, 1.6], "900 to 1000": [0.4, 0.0, 0.0, 0.01, 0.8], "1200 to 1300": [0.1, 0.0, 0.0, 0.01, 0.0], "1600 to 1700": [0.1, 0.0, 0.0, 0.01, 0.0], "1900 to 2000": [0.1, 0.001, 0.0, 0.01, 0.0], "2000 to 2100": [1.0, 0.002, 0.0, 0.01, 4.5], "2100 to 2200": [5.4, 0.003, 0.0, 0.01, 13.5], "2200 to 2300": [0.8, 0.002, 0.0, 0.01, 0.8]}}, "run_times": ["r²SCAN+rVV10 relaxation, perturbation theory and Allen–Feldman sums in our DFT code, 5 runs (121 to 122 atoms): 1,676 to 2,036 s each on 16 vCPUs (AMD EPYC).", "r²SCAN+rVV10 relaxation, perturbation theory with a field and Allen–Feldman sums in our DFT code (122 atoms): 1,768 s on 16 vCPUs (AMD EPYC)."]}